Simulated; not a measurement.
{"formula": "Na2BiInO4", "space_group": "P2/m", "property": "refractive index and optical absorption", "method": {"name": "r²SCAN by independent particles, moved to HSE06's gap, without excitons, local fields, phonons or spin–orbit coupling", "program": "dft", "known_error": "In our tests on 54 crystals with direct gaps over 1.2 eV, it missed the refractive index measured below the gap by 3% on average, while Abbe numbers were about a quarter too high, and absorption near the edge was often only half the measured."}, "notes": ["If p, d or f levels of Bi form a band edge, spin–orbit coupling mixes them, which can shrink the spread between polarisations.", "The onsets share the error of HSE06's gap. In our tests on 56 compounds of Tl, Pb or Bi, HSE06 without spin–orbit coupling missed the measured gap by 0.5 eV on average, and was usually too wide.", "Coordinates of k are in the reciprocal axes of the conventional cell.", "The remaining notes are on the crystal's structure and ground state.", "The gap of an oxide of Zn, Cd, In or tetravalent Sn in r²SCAN is often half the real one.", "With spin–orbit coupling a gap in r²SCAN is usually too narrow, so it needn't be nearer the real one than the gap without."], "caution": "Some of these results are doubtful; see the notes after them.", "values": {"refractive_index_at_long_wavelengths": 2.12, "electronic_permittivity": 4.47, "refractive_index_at_589_nm": 2.21, "refractive_index_at_589_nm_by_polarisation": {"perpendicular to the ab plane": 2.1, "along b": 2.23, "along a": 2.29}, "birefringence_at_long_wavelengths": 0.162, "birefringence_at_589_nm": 0.183, "abbe_number": 16, "onset_of_direct_absorption_at_1_per_μm_eV": 3.3, "onset_above_band_gap_eV": 0.45, "onset_of_direct_absorption_at_10_per_μm_eV": 3.94, "direct_absorption_at_589_nm_per_μm": 0, "efficiency_of_an_ideal_solar_cell_0.5_μm_thick_by_direct_absorption_percent": 1.9}, "structure": {"cell": {"a": 5.903, "b": 3.37, "c": 5.858, "beta": 109.58}, "sites": [["Na", "1a", 0, 0, 0], ["Na", "1e", 0.5, 0.5, 0], ["Bi", "1f", 0, 0.5, 0.5], ["In", "1g", 0.5, 0, 0.5], ["O", "2m", 0.2648, 0, 0.7252], ["O", "2n", 0.2761, 0.5, 0.2834]], "relaxed_in": "r²SCAN", "starting_structure": "a calculated one from the Alexandria database"}, "ground_state": {"method": "r²SCAN", "program": "dft", "energy_above_hull_meV_per_atom": 81, "magnetic_order": "none"}, "notes_on_the_results": {"notes": ["Every transition is moved up by 0.66 eV, which makes the least direct gap 3.26 eV, as in HSE06. The band gap in HSE06 is 2.85 eV, and without phonons nothing is absorbed between the two.", "The transition across r²SCAN's least direct gap, at the zone-boundary point k = (0.5, 0, 0), is allowed: its Kane energy 2|p|²/m is 1.59 eV, as a mean over polarisations.", "Some polarisation reaches 1 per μm at 3.26 eV, and at 3.88 eV all of them do, a spread of 0.61 eV. The first polarisation lies nearly perpendicular to the bc plane and the last along b, 90° apart.", "Up to 10 eV, the mean ε₂, smoothed by 0.1 eV, has peaks of 3.4 at 4.4 eV, 4.1 at 5.1 eV, 6.6 at 6.0 eV and 3.7 at 9.2 eV.", "Sunlight (AM1.5G) offers 2.7 mA/cm² above the band gap of 2.85 eV, of which a film 500 nm thick on a mirror, with no reflection at its front, absorbs 0.8 by direct transitions. With only the radiative loss of a perfect absorber with that gap, a film's efficiency would be 1.9%. With so indirect a gap a real film also absorbs with a phonon's help, as silicon does, and could be far more efficient.", "Spin–orbit coupling, which is left out, narrows the least direct gap by 0.28 eV, and may move the onsets by as much. A solar cell's efficiency could be far from this one."]}, "run_times": {"this_property": ["HSE06 single point with band energies (8 atoms, 80 k-points, bands at 5 k-points): 17 s on 16 vCPUs (Intel Xeon).", "r²SCAN single point with independent-particle optics (8 atoms, 144 k-points, 72-point k-mesh for the optics, 60 bands, k·p interpolation between the k-points): 34 s on 4 vCPUs (Intel Xeon).", "r²SCAN single point with independent-particle optics (8 atoms, 144 k-points, 1 k-point for the optics, 14 empty bands): 17 s on 4 vCPUs (Intel Xeon).", "Together these used 7.9 vCPU-minutes."]}}